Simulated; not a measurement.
{"formula": "K5AuP2", "space_group": "P6_3/mmc", "property": "point defect", "of": {"defect": "P vacancy"}, "method": {"name": "HSE06 supercell at one k-point, with the atoms held where r²SCAN+rVV10 left them after a search in PBEsol, and corrected for its size", "program": "VASP 6.6.1, with our DFT code for the band gap and the permittivities, and pydefect 0.10.1 for the correction", "known_error": "Seven anion vacancies' levels were 0.5 eV from measured ones on average."}, "notes": ["Charges from +3 to −3 were calculated, in a supercell of 48 atoms whose images lie 9.7 Å apart. There, at one mean-value k-point, away from Γ, VASP relaxed 16 defect structures with PBEsol, and then, with r²SCAN+rVV10, the best at each charge that the defect held. A relaxation stops, often at its first step in the second functional, once it is predicted to gain under 4 meV more in the first or 8 meV in the second, and that gain is counted. One that runs out of steps may have up to 50 meV left. The size correction (after Kumagai and Oba) uses a static permittivity of 7.5 to 19.8 by axis.", "VASP then ran HSE06 on four of the defect's structures and on the perfect cell, with the atoms held. Those are the states that were stable in r²SCAN or might become so, and the hybrid hasn't tested any other charge. The valence-band top is the perfect cell's highest level, moved by r²SCAN's step from its k-point to the true top, and the gap of 1.2 eV is HSE06's by our DFT code. These values leave out spin–orbit coupling, which hardly changes the ground state's gap."], "caution": "The crystal's structure or ground state is in some doubt; see the notes after the results.", "values": {"host_band_gap_eV": 1.23, "stable_charges": [1, 0], "transition_levels": [{"charges": "+1/0", "above_valence_band_eV": 1.14, "below_conduction_band_eV": 0.09}]}, "structure": {"cell": {"a": 5.597, "c": 18.645}, "sites": [["K", "2c", "1/3", "2/3", 0.25], ["K", "4e", 0, 0, 0.1466], ["K", "4f", "1/3", "2/3", 0.049], ["Au", "2d", "1/3", "2/3", 0.75], ["P", "4f", "1/3", "2/3", 0.6221]], "relaxed_in": "r²SCAN+rVV10", "starting_structure": "a measured one from the Crystallography Open Database"}, "ground_state": {"method": "r²SCAN+rVV10", "program": "our DFT code", "energy_above_hull_meV_per_atom": 0, "magnetic_order": "none"}, "notes_on_the_results": {"notes": ["As the Fermi level rises through the gap, the defect's charge goes from +1 to 0. (+1/0) lies 1.14 eV above the valence-band top and 0.09 eV below the conduction-band bottom. No negative state was found to be stable in the gap (though the crossing (0/−1) lies only 0.31 eV inside the conduction band).", "Counting from the valence-band top, the study from r²SCAN+rVV10's energies, in the same gap, has (+1/0) at 1.11 eV.", "At a charge of +1, its nearest Au (at first 2.38 Å away) moves about 0.3 Å inwards. At a charge of 0, with one unpaired electron and 43% of the atoms' spin on four K and one Au, its nearest Au (at first 2.38 Å away) moves about 0.1 Å inwards.", "The remaining notes are on the crystal's structure and ground state.", "At its size, the gap in r²SCAN+rVV10 is typically 20 to 40% too narrow, by our tests, and can be under half the real one."]}, "run_times": {"this_property": ["Our DFT code, r²SCAN single point, 2 runs (16 atoms): 14 s (32 k-points) and 22 s (98 k-points) on 4 vCPUs (AMD EPYC).", "Our DFT code, r²SCAN single point with band energies (16 atoms, 72 k-points, bands at 47 k-points): 10 s on 16 vCPUs (AMD EPYC).", "Our DFT code, r²SCAN single point with band energies (16 atoms, 72 k-points, bands at 8 k-points): 22 s on 4 vCPUs (AMD EPYC).", "Our DFT code, HSE06 single point with band energies (16 atoms, 50 k-points, bands at 1 k-point): 73 s on 32 vCPUs (AMD EPYC).", "Our DFT code, r²SCAN single point with band energies (16 atoms, 54 k-points, bands at 4 k-points): 12 s on 4 vCPUs (AMD EPYC).", "Our DFT code, r²SCAN DFPT Γ-point phonons, permittivity and Born charges with their ground state (16 atoms, 72 k-points, further k-points of its own for the field's response): 91 s on 16 vCPUs (AMD EPYC).", "Our DFT code, r²SCAN DFPT Γ-point phonons with their ground state (16 atoms, 243 k-points): 1.7 min on 16 vCPUs (AMD EPYC).", "pydefect, finite-size charge corrections, 23 runs: 2 to 3 s each on 4 vCPUs, summing to 53 s.", "Its runs, timed or not, include those on the perfect crystal, and the semilocal search for the defect's structures."]}}